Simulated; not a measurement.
{"material": "amorphous SiO₂/largely crystalline HfO₂ with an oxide layer of 50% B and 50% Lu", "family": "dipole layers between amorphous silica and largely crystalline hafnia", "design": {"dopant": "B", "codopant": "Lu", "share": 50}, "added_cations_1e14_per_cm2": {"B": 3.63, "Lu": 3.63}, "method": "Learned potentials made this structure. NEP89 quenched the two films, and PET-MAD relaxed them, and then, with every mass set to 25 u, melted the middle of the stack at 5000 K, held it at 3200 K for 4.5 ps, cooled it to 1400 K in 9 ps and then to 100 K, and relaxed it. r²SCAN at 500 eV (PAW, Γ point, dipole correction) then relaxed it for up to 12 steps, towards 0.12 eV/Å. Atoms tagged 0 stayed where the potentials put them, and those tagged 2 moved as one body. The undoped stacks' and crystalline oxides' values were calculated beforehand in the DFT code, with the same PAW files. A threshold shift is the vacuum step of a blank, which is the same stack with a layer of HfO₂, less this stack's.", "check_against_measurements": "This method missed its check: for six elements, differences between mean shifts were 0.32 V off, where 0.25 was allowed and predicting no change gives 0.44. That supports a large change's direction, and not its size. The other quantities are unchecked. No measured shift was compared for B. No measured shift was compared for Lu.", "limits": "There is no silicon channel, gate metal or fixed charge, and the layer was put at the interface by hand. The potentials have no explicit long-range electrostatics. PET-MAD's energies favour large dipoles more than r²SCAN's do, so it probably exaggerates differences between layers. The slab's free faces can set its gap. The melt's height is fixed by an assumed volume for each oxide, which the added thickness mostly repeats.", "note": "This is one small glass. Its step scatters from glass to glass by 0.6 to 1.2 V, depending on the layer, so only the mean of many is a prediction. A state's shares are as the DFT code divides it among the atoms, and another division would give other shares.", "zero_of_the_shifts": "The blank only adds HfO₂ to HfO₂, which should shift nothing, yet its vacuum step lies 0.26 ± 0.05 V from that of the stack with no layer, for an unknown cause. So the zero of these shifts is unsure by about that much, and those from the blank were mostly more negative than the measured ones. This layer's mean shift is negative from the blank and positive from the stack with no layer, so the calculation doesn't show which way it moves a threshold.", "threshold_shift_of_all_cells_V": {"mean": -0.141, "standard_error": 0.079, "cells": 125, "mean_from_the_stack_with_no_layer": 0.133}, "r2SCAN": {"vacuum_step_hafnia_less_silica_eV": -2.887, "slab_gap_eV": 2.502, "highest_filled_state_shares": {"O": 0.86, "Si": 0.01, "Hf": 0.01, "Lu": 0.12, "B": 0.0}, "lowest_empty_state_shares": {"O": 0.41, "Si": 0.0, "Hf": 0.59, "Lu": 0.0, "B": 0.0}, "threshold_shift_V": 1.549, "largest_force_left_eV_per_angstrom": 0.384, "dopants": {"B": {"effective_coordination_number": 2.94, "oxygen_bond_angstrom": 1.369, "share_of_its_oxygens_on_Si": 0.33, "share_of_its_oxygens_on_Hf": 0.5}, "Lu": {"effective_coordination_number": 3.85, "oxygen_bond_angstrom": 2.12, "share_of_its_oxygens_on_Si": 0.64, "share_of_its_oxygens_on_Hf": 0.29}}, "Si_O_Si_bridges": 40, "oxygens_on_one_Si": 16, "O_O_bonds": 0}, "structure_from_the_learned_potentials": {"cell_angstrom": [10.5, 10.5, 29.0], "elements": "O Si O O O O Si O O O Si O O O Si O O Si O Si O Si O O O Si O Si Si O Si Si O O O O Si O O O O O Si O O O O O Si Si Si Si O O O O O O O O Si O O Si Si Si O O Si O Si O Hf O O O Hf Hf Hf O O O Hf Hf O O O Hf Hf O O Hf O O O O Hf O O Hf Hf Hf O O O O O O Hf O Hf O O O O O Hf O Hf Hf O Hf O Hf O O O O O O Hf O Hf O O O O O Hf Hf O O O O O O O O Lu Lu O O Lu O Lu O O O O B B B B O", "tags": "10101111011001011011101010001011110111000010000100101010010000010110110022222221112212211212111112211222112221112121212121212121221122121211121111111111111111111111", "positions_angstrom": [[5.121, 1.824, 11.752], [9.276, 6.598, 8.805], [1.226, 10.342, 10.172], [2.996, 5.014, 5.088], [9.514, 1.251, 9.92], [8.221, 8.374, 12.339], [10.284, 4.872, 12.606], [10.326, 0.615, 12.289], [1.563, 6.036, 6.819], [8.583, 6.471, 10.275], [0.307, 1.015, 10.821], [9.256, 2.443, 7.372], [2.486, 1.594, 8.812], [9.367, 1.838, 16.775], [8.118, 1.306, 7.262], [7.37, 0.161, 11.16], [4.029, 5.421, 12.199], [5.619, 5.34, 8.359], [3.458, 0.251, 11.278], [2.733, 0.298, 9.804], [9.082, 5.962, 12.768], [3.418, 9.474, 7.342], [4.303, 4.174, 18.45], [8.483, 7.932, 8.287], [1.445, 1.714, 14.128], [4.455, 5.193, 5.791], [5.246, 6.572, 5.428], [1.819, 4.564, 6.155], [4.24, 0.718, 16.627], [4.248, 5.209, 7.449], [9.215, 0.251, 16.249], [0.991, 3.799, 10.228], [4.163, 7.519, 14.184], [10.22, 4.398, 11.032], [0.328, 7.123, 8.751], [6.515, 6.483, 12.07], [0.569, 0.394, 13.717], [2.222, 4.844, 10.423], [0.644, 3.569, 8.66], [4.739, 2.2, 7.505], [10.146, 8.079, 6.377], [4.772, 8.794, 6.766], [8.173, 6.897, 11.804], [6.522, 4.073, 7.84], [7.016, 1.912, 6.228], [3.622, 9.763, 8.945], [6.17, 6.789, 7.887], [7.486, 2.711, 10.848], [5.922, 2.996, 6.749], [5.887, 7.631, 6.513], [7.908, 1.275, 10.181], [8.675, 8.676, 6.861], [9.556, 4.285, 18.209], [8.685, 10.321, 6.91], [1.242, 2.346, 10.92], [0.257, 4.085, 6.052], [2.465, 3.141, 6.677], [7.401, 4.219, 15.489], [2.119, 8.528, 7.195], [7.323, 1.287, 8.676], [10.026, 3.853, 7.506], [3.101, 0.407, 6.609], [5.366, 3.873, 5.489], [5.498, 5.278, 11.557], [0.922, 7.451, 7.258], [6.528, 2.549, 12.142], [6.117, 4.085, 12.472], [9.201, 5.213, 7.906], [2.491, 5.864, 11.708], [5.459, 5.225, 9.952], [3.167, 1.871, 7.357], [7.318, 8.254, 6.023], [9.69, 2.392, 22.382], [8.336, 9.396, 23.843], [3.085, 5.892, 23.853], [8.335, 5.891, 23.844], [9.703, 5.891, 22.376], [7.034, 4.139, 23.482], [9.703, 9.393, 22.374], [9.445, 5.856, 20.285], [1.553, 2.656, 19.819], [7.238, 1.837, 13.404], [1.788, 7.641, 23.483], [7.04, 7.642, 23.474], [0.754, 0.712, 18.574], [8.277, 0.656, 21.892], [5.886, 2.394, 23.911], [0.423, 2.66, 17.95], [8.001, 7.599, 19.796], [3.027, 4.134, 21.902], [10.363, 9.64, 16.549], [1.781, 0.644, 23.49], [7.672, 0.034, 15.657], [4.392, 9.335, 20.12], [1.556, 4.514, 18.124], [4.813, 9.714, 16.59], [6.681, 9.145, 16.717], [0.633, 2.392, 23.912], [5.556, 4.14, 22.098], [5.311, 2.401, 18.589], [2.776, 4.244, 19.759], [4.451, 5.892, 22.38], [0.307, 4.139, 22.1], [5.895, 5.897, 23.902], [6.491, 7.703, 18.269], [6.822, 9.291, 20.374], [3.039, 7.644, 21.898], [5.555, 0.646, 22.098], [4.439, 2.393, 22.389], [1.72, 9.438, 20.026], [2.451, 0.846, 19.802], [6.986, 5.753, 19.908], [5.896, 9.39, 23.904], [6.918, 2.438, 19.805], [5.566, 7.644, 22.086], [3.225, 1.002, 15.43], [7.034, 0.645, 23.481], [9.353, 2.282, 20.112], [4.45, 9.394, 22.382], [0.09, 9.267, 18.472], [3.077, 2.395, 23.871], [2.718, 7.718, 19.853], [8.278, 4.133, 21.894], [8.23, 4.022, 19.705], [0.644, 5.896, 23.907], [4.21, 6.237, 19.961], [3.084, 9.395, 23.854], [4.065, 2.353, 20.272], [0.307, 0.646, 22.099], [3.026, 0.656, 21.903], [5.591, 5.83, 18.498], [1.585, 2.454, 16.388], [1.782, 4.139, 23.489], [8.327, 2.394, 23.862], [8.452, 10.197, 17.999], [0.318, 7.643, 22.089], [5.731, 5.593, 16.441], [8.29, 7.644, 21.889], [8.012, 0.607, 19.784], [0.251, 5.955, 18.703], [9.393, 9.391, 20.236], [0.643, 9.389, 23.905], [6.805, 4.115, 17.891], [1.464, 7.632, 18.237], [5.431, 1.822, 16.693], [9.952, 3.722, 13.65], [2.581, 7.43, 11.485], [5.105, 10.129, 12.81], [5.796, 6.491, 14.383], [3.186, 8.799, 12.95], [1.313, 5.46, 12.784], [9.696, 0.572, 14.622], [8.647, 2.688, 14.752], [9.364, 7.493, 18.32], [7.319, 10.039, 13.162], [3.552, 1.013, 18.119], [1.654, 5.991, 20.212], [1.447, 9.591, 13.765], [6.875, 8.07, 15.16], [2.078, 1.765, 15.329], [4.64, 0.575, 11.953], [5.665, 9.763, 19.786], [6.693, 4.575, 16.522], [5.971, 0.313, 18.968]]}, "structure_after_r2SCAN": {"cell_angstrom": [10.5, 10.5, 29.0], "elements": "O Si O O O O Si O O O Si O O O Si O O Si O Si O Si O O O Si O Si Si O Si Si O O O O Si O O O O O Si O O O O O Si Si Si Si O O O O O O O O Si O O Si Si Si O O Si O Si O Hf O O O Hf Hf Hf O O O Hf Hf O O O Hf Hf O O Hf O O O O Hf O O Hf Hf Hf O O O O O O Hf O Hf O O O O O Hf O Hf Hf O Hf O Hf O O O O O O Hf O Hf O O O O O Hf Hf O O O O O O O O Lu Lu O O Lu O Lu O O O O B B B B O", "tags": "10101111011001011011101010001011110111000010000100101010010000010110110022222221112212211212111112211222112221112121212121212121221122121211121111111111111111111111", "positions_angstrom": [[5.157, 1.824, 11.87], [9.276, 6.598, 8.805], [1.24, 10.329, 10.176], [2.996, 5.014, 5.088], [9.516, 1.246, 9.889], [8.223, 8.358, 12.327], [10.359, 4.925, 12.621], [10.267, 0.61, 12.235], [1.563, 6.036, 6.819], [8.587, 6.455, 10.276], [0.309, 1.008, 10.781], [9.256, 2.443, 7.372], [2.486, 1.594, 8.812], [9.224, 1.279, 16.617], [8.118, 1.306, 7.262], [7.342, 0.158, 11.119], [4.09, 5.326, 12.222], [5.619, 5.34, 8.359], [3.466, 0.311, 11.268], [2.743, 0.302, 9.798], [9.147, 5.996, 12.77], [3.418, 9.474, 7.342], [3.948, 3.64, 18.45], [8.483, 7.932, 8.287], [0.845, 1.32, 14.484], [4.455, 5.193, 5.791], [5.246, 6.572, 5.428], [1.819, 4.564, 6.155], [3.897, 0.184, 16.621], [4.248, 5.209, 7.449], [8.95, -0.221, 15.983], [1.006, 3.791, 10.221], [4.125, 7.372, 14.216], [10.27, 4.412, 11.063], [0.328, 7.123, 8.751], [6.549, 6.448, 12.065], [0.323, 0.008, 13.622], [2.279, 4.787, 10.419], [0.644, 3.569, 8.66], [4.739, 2.2, 7.505], [10.146, 8.079, 6.377], [4.772, 8.794, 6.766], [8.194, 6.877, 11.804], [6.522, 4.073, 7.84], [7.016, 1.912, 6.228], [3.622, 9.763, 8.945], [6.17, 6.789, 7.887], [7.509, 2.702, 10.86], [5.922, 2.996, 6.749], [5.887, 7.631, 6.513], [7.915, 1.276, 10.162], [8.675, 8.676, 6.861], [9.19, 3.734, 18.258], [8.685, 10.321, 6.91], [1.233, 2.336, 10.928], [0.257, 4.085, 6.052], [2.465, 3.141, 6.677], [7.462, 3.72, 15.656], [2.119, 8.528, 7.195], [7.323, 1.287, 8.676], [10.026, 3.853, 7.506], [3.101, 0.407, 6.609], [5.366, 3.873, 5.489], [5.559, 5.238, 11.547], [0.922, 7.451, 7.258], [6.587, 2.534, 12.178], [6.189, 4.076, 12.517], [9.201, 5.213, 7.906], [2.58, 5.821, 11.67], [5.468, 5.192, 9.956], [3.167, 1.871, 7.357], [7.318, 8.254, 6.023], [9.295, 1.857, 22.404], [7.94, 8.861, 23.865], [2.689, 5.357, 23.874], [7.94, 5.356, 23.866], [9.308, 5.356, 22.397], [6.638, 3.604, 23.504], [9.308, 8.858, 22.396], [9.04, 5.33, 20.312], [1.217, 2.11, 19.86], [7.37, 1.816, 13.395], [1.393, 7.106, 23.504], [6.645, 7.107, 23.496], [0.393, 0.165, 18.605], [7.881, 0.121, 21.914], [5.49, 1.859, 23.932], [0.056, 2.134, 18.069], [7.583, 7.08, 19.814], [2.632, 3.599, 21.923], [9.964, 9.149, 16.517], [1.385, 0.109, 23.512], [7.368, -0.43, 15.646], [3.985, 8.839, 20.153], [1.178, 4.013, 18.195], [4.552, 9.228, 16.526], [6.435, 8.693, 16.817], [0.237, 1.857, 23.934], [5.16, 3.604, 22.12], [4.94, 1.87, 18.594], [2.418, 3.739, 19.764], [4.055, 5.357, 22.402], [-0.088, 3.604, 22.121], [5.5, 5.362, 23.924], [6.057, 7.198, 18.338], [6.406, 8.766, 20.448], [2.644, 7.109, 21.92], [5.159, 0.111, 22.12], [4.043, 1.858, 22.411], [1.325, 8.897, 20.067], [2.102, 0.279, 19.806], [6.582, 5.208, 19.903], [5.501, 8.855, 23.926], [6.534, 1.897, 19.831], [5.17, 7.108, 22.108], [2.797, 0.457, 15.471], [6.638, 0.11, 23.503], [8.987, 1.739, 20.11], [4.055, 8.859, 22.404], [-0.34, 8.756, 18.457], [2.681, 1.86, 23.892], [2.305, 7.175, 19.873], [7.882, 3.598, 21.915], [7.834, 3.488, 19.716], [0.248, 5.36, 23.928], [3.807, 5.697, 19.918], [2.689, 8.86, 23.876], [3.705, 1.817, 20.288], [-0.089, 0.111, 22.121], [2.63, 0.121, 21.925], [5.243, 5.29, 18.437], [1.406, 2.011, 16.642], [1.387, 3.604, 23.51], [7.932, 1.859, 23.883], [8.031, 9.582, 18.12], [-0.078, 7.108, 22.111], [5.541, 4.984, 16.368], [7.895, 7.109, 21.91], [7.608, 0.054, 19.829], [-0.151, 5.442, 18.739], [9.014, 8.851, 20.282], [0.247, 8.854, 23.927], [6.493, 3.568, 17.918], [1.04, 7.112, 18.266], [5.036, 1.337, 16.689], [10.09, 3.809, 13.723], [2.762, 7.372, 11.401], [5.062, 10.095, 12.822], [5.612, 6.104, 14.368], [3.24, 8.685, 12.949], [1.386, 5.531, 12.759], [9.325, -0.07, 14.352], [8.896, 2.51, 14.691], [8.944, 6.965, 18.348], [7.299, 10.019, 13.094], [3.218, 0.423, 18.13], [1.243, 5.474, 20.26], [1.316, 9.311, 13.555], [6.747, 7.411, 15.483], [1.696, 1.282, 15.554], [4.628, 0.578, 11.98], [5.267, 9.231, 19.814], [6.559, 4.03, 16.539], [5.593, -0.232, 18.985]]}, "run_times": ["melt and quench of 2 cells with the learned potential PET-MAD, 64 runs (164 atoms): 3,859 to 5,714 s each on 4 vCPUs (AMD EPYC, Intel Xeon).", "r²SCAN relaxation, 127 runs (164 atoms): 118 to 786 s each on 16 vCPUs (AMD EPYC, Intel Xeon).", "HSE06 single point, 4 runs (164 atoms): 453 to 815 s each on 16 vCPUs (AMD EPYC, Intel Xeon)."]}